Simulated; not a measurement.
{"formula": "Hf2ON2", "space_group": "P1", "property": "Bader charges", "method": {"name": "r²SCAN, with Bader's analysis of the density", "program": "our DFT code", "known_error": "In our tests on over 100 crystals, our DFT code's and VASP's mean charges of an element differed by 0.01 e in the median, and by about 0.3 e at most, in perchlorates, where our DFT code's match a calculation with all the electrons."}, "notes": ["Sites are numbered by element in the order of the structure's list, and are given only where an element's atoms differ by 0.05 e or more.", "A Bader charge is not an oxidation state: in a salt it's usually smaller, and in an alloy it also counts how the atoms share the space.", "Our own script averages the atoms' charges, and gives any maximum of the density on a bond between two like atoms of a non-metal or metalloid to those atoms.", "The values leave out spin–orbit coupling.", "The remaining notes are on the crystal's structure and ground state.", "The gap in r²SCAN is typically 20 to 30% too narrow, by our tests."], "caution": "The crystal's structure or ground state is in some doubt; see the notes after the results.", "values": {"mean_charges_e": {"Hf": 2.51, "O": -1.42, "N": -1.8}, "charges_of_unlike_sites_e": {"Hf1": 2.47, "Hf2": 2.55, "Hf3": 2.5, "Hf4": 2.48, "Hf5": 2.51, "Hf6": 2.54, "Hf7": 2.54, "Hf8": 2.55, "Hf9": 2.51, "Hf10": 2.49, "Hf11": 2.48, "Hf12": 2.51, "Hf13": 2.55, "Hf14": 2.49, "Hf15": 2.49, "Hf16": 2.53}, "mean_basin_volumes_Å3": {"Hf": 10.7, "O": 13.0, "N": 14.5}}, "structure": {"cell": {"a": 8.693, "b": 8.696, "c": 8.709, "alpha": 109.6, "beta": 109.27, "gamma": 109.42}, "sites": [["Hf", "1a", 0, 0, 0], ["Hf", "1a", 0.0063, 0.507, 0.5005], ["Hf", "1a", 0.0422, 0.7741, 0.3105], ["Hf", "1a", 0.2166, 0.7402, 0.0307], ["Hf", "1a", 0.2457, 0.5287, 0.2712], ["Hf", "1a", 0.2591, 0.0355, 0.7855], ["Hf", "1a", 0.2998, 0.3186, 0.5341], ["Hf", "1a", 0.4644, 0.2854, 0.2512], ["Hf", "1a", 0.4997, 0.5625, 0.058], ["Hf", "1a", 0.5095, 0.061, 0.5612], ["Hf", "1a", 0.5451, 0.7922, 0.8243], ["Hf", "1a", 0.7182, 0.2462, 0.0296], ["Hf", "1a", 0.7448, 0.0226, 0.2746], ["Hf", "1a", 0.7569, 0.5432, 0.782], ["Hf", "1a", 0.803, 0.8299, 0.5496], ["Hf", "1a", 0.9723, 0.2832, 0.746], ["O", "1a", 0.0313, 0.2581, 0.5185], ["O", "1a", 0.2389, 0.0724, 0.5471], ["O", "1a", 0.2709, 0.9996, 0.0224], ["O", "1a", 0.2834, 0.5749, 0.5563], ["O", "1a", 0.5324, 0.5703, 0.3312], ["O", "1a", 0.7261, 0.2728, 0.3005], ["O", "1a", 0.7728, 0.3066, 0.8329], ["O", "1a", 0.787, 0.7941, 0.2708], ["N", "1a", 0.0195, 0.7623, 0.554], ["N", "1a", 0.0344, 0.0818, 0.7986], ["N", "1a", 0.2169, 0.265, 0.2518], ["N", "1a", 0.2237, 0.4866, 0.0122], ["N", "1a", 0.2989, 0.8057, 0.3202], ["N", "1a", 0.4806, 0.9857, 0.7644], ["N", "1a", 0.4842, 0.813, 0.0503], ["N", "1a", 0.4979, 0.3056, 0.0179], ["N", "1a", 0.5123, 0.5193, 0.8142], ["N", "1a", 0.5303, 0.29, 0.5092], ["N", "1a", 0.7164, 0.0261, 0.5121], ["N", "1a", 0.7397, 0.758, 0.7324], ["N", "1a", 0.8013, 0.0466, 0.0601], ["N", "1a", 0.9804, 0.7739, 0.0561], ["N", "1a", 0.9816, 0.495, 0.2333], ["N", "1a", 0.9936, 0.5401, 0.7462]], "relaxed_in": "r²SCAN", "starting_structure": "a calculated one from the Materials Project"}, "ground_state": {"method": "r²SCAN", "program": "our DFT code", "energy_above_hull_meV_per_atom": 6, "magnetic_order": "none"}, "notes_on_the_results": {"notes": ["The remaining notes are on the crystal's structure and ground state.", "The crystal lies 6 meV per atom above another structure of this formula, one from the Materials Project in space group P1 too but with its atoms arranged differently."]}, "run_times": {"this_property": ["Our DFT code, r²SCAN single point with Bader charges (40 atoms, 96 k-points): 2.5 min on 16 vCPUs (Intel Xeon)."]}}